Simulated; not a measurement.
{"formula": "Cu2Ge(PO4)2(OH)2·4H2O", "space_group": "P2_1/c", "property": "band gap and magnetic moments under pressure", "method": {"name": "r²SCAN, from cells of slightly less and more volume with the shape and atoms relaxed, at 0 K", "program": "dft", "known_error": "In our tests of r²SCAN on nine mostly stiff crystals without moments, the gap's dE/d ln V was on average 1.0 eV from the measured one and its dE/dP 7 meV per GPa, though a soft crystal's error per GPa can be many times that, and those tests say nothing of a magnet's slopes."}, "notes": ["The remaining notes are on the crystal's structure and ground state.", "r²SCAN can choose the wrong magnetic order, or give one to a crystal that really has none."], "caution": "The crystal's structure or ground state is in some doubt; see the notes after the results.", "structure": {"cell": {"a": 5.088, "b": 8.466, "c": 13.275, "beta": 111.08}, "sites": [["Cu", "4e", 0.0296, 0.0531, 0.2663], ["Ge", "2a", 0, 0, 0], ["H", "4e", 0.0075, 0.1308, 0.4413], ["H", "4e", 0.2661, 0.7355, 0.8861], ["H", "4e", 0.2971, 0.5828, 0.1294], ["H", "4e", 0.353, 0.0418, 0.1689], ["H", "4e", 0.4563, 0.7002, 0.8211], ["P", "4e", 0.3989, 0.173, 0.901], ["O", "4e", 0.0978, 0.5513, 0.1106], ["O", "4e", 0.1506, 0.0665, 0.1427], ["O", "4e", 0.1979, 0.1681, 0.9652], ["O", "4e", 0.2633, 0.6939, 0.8173], ["O", "4e", 0.2965, 0.6485, 0.5173], ["O", "4e", 0.3314, 0.0441, 0.8151], ["O", "4e", 0.3813, 0.1604, 0.354]], "relaxed_in": "r²SCAN", "starting_structure": "a calculated one from the Materials Project"}, "values": {"gap_slope_with_pressure_meV_per_GPa": -54.8, "gap_slope_with_log_volume_eV": 1.84, "least_direct_gap_slope_with_log_volume_eV": 1.87, "log_moment_slope_with_log_volume": 0.04, "hydrostatic_bulk_modulus_GPa": 33.6}, "ground_state": {"method": "r²SCAN", "program": "dft", "energy_above_hull_meV_per_atom": 0, "band_gap_eV": 1.79, "magnetic_order": "antiferromagnetic", "kind_of_order_is_decided_in_this_method": false}, "notes_on_the_results": {"notes": ["With 2% less and more volume (steps of 0.02 in ln V), and the shape and atoms relaxed, in the same magnetic order, the pressure changes by +0.74 and −0.61 GPa, which is a bulk modulus of 33.6 GPa. Each 1% of volume changes a by 0.16%, b by 0.63% and c by 0.24%, and the angles too.", "The r²SCAN gap changes by −34 meV when squeezed and by +39 meV when stretched, so dE/d ln V is 1.84 eV and dE/dP is −54.8 meV per GPa.", "The least direct gap changes by −35 meV when squeezed and by +40 meV when stretched, so its dE/d ln V is 1.87 eV and its dE/dP is −55.6 meV per GPa.", "The integral of the spin density's size, which is 0.08 μB per atom, changes by −0.08% when squeezed and by +0.08% when stretched, so d ln m/d ln V is 0.04.", "The remaining notes are on the crystal's structure and ground state.", "The magnetic order is undecided, since the lowest states are too close to rank with confidence.", "The gap depends on the order: in r²SCAN and on the same k-points, another state, with a net moment of 1.0 μB per formula unit, has a gap that is 0.23 eV narrower.", "Without a U, the gap in r²SCAN of a compound with moments on an open d shell can be several times too narrow."]}, "run_times": {"this_property": ["r²SCAN relaxation in a fixed cell, 7 runs (58 atoms, 72 k-points, spin-polarised): from 2.0 min (2 steps) to 4.3 min (7 steps) on 16 vCPUs (AMD EPYC), summing to 23 min.", "r²SCAN single point with band energies, 3 runs (58 atoms, 72 k-points, bands at 33 k-points, spin-polarised): 66 s to 1.8 min each on 16 vCPUs (AMD EPYC), summing to 4.7 min.", "Together these used 7.4 vCPU-hours."]}}